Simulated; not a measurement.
{"formula": "Na4OIBr", "space_group": "I4mm", "property": "refractive index and optical absorption", "method": {"name": "r²SCAN by independent particles, moved to HSE06's gap, without excitons, local fields, phonons or spin–orbit coupling", "program": "dft", "known_error": "In our tests on 54 crystals with direct gaps over 1.2 eV, it missed the refractive index measured below the gap by 3% on average, while Abbe numbers were about a quarter too high, and absorption near the edge was often only half the measured."}, "notes": ["If p, d or f levels of I form a band edge, spin–orbit coupling mixes them, which can shrink the spread between polarisations.", "The onsets share the error of HSE06's gap. In our tests on 150 semiconductors to which it gave 1 to 4 eV, HSE06 missed the measured gap by 0.3 eV on average, and was up to about 1 eV too narrow in ionic ones.", "The remaining notes are on the crystal's structure and ground state.", "The gap in r²SCAN is typically 20 to 30% too narrow, by our tests."], "structure": {"cell": {"a": 4.565, "c": 15.455}, "sites": [["Na", "2a", 0, 0, 0], ["Na", "2a", 0, 0, 0.2927], ["Na", "4b", 0, 0.5, 0.1418], ["O", "2a", 0, 0, 0.1451], ["I", "2a", 0, 0, 0.8001], ["Br", "2a", 0, 0, 0.4992]], "relaxed_in": "r²SCAN", "starting_structure": "a calculated one from the Open Quantum Materials Database"}, "values": {"refractive_index_at_long_wavelengths": 1.73, "electronic_permittivity": 2.99, "refractive_index_at_589_nm": 1.77, "birefringence_at_long_wavelengths": 0.0, "birefringence_at_589_nm": 0.0, "abbe_number": 24, "onset_of_direct_absorption_at_1_per_μm_eV": 3.61, "onset_above_band_gap_eV": 0.06, "onset_of_direct_absorption_at_10_per_μm_eV": 5.29, "direct_absorption_at_589_nm_per_μm": 0, "efficiency_of_an_ideal_solar_cell_0.5_μm_thick_by_direct_absorption_percent": 0.8}, "ground_state": {"method": "r²SCAN", "program": "dft", "energy_above_hull_meV_per_atom": 7, "magnetic_order": "none"}, "notes_on_the_results": {"notes": ["Every transition is moved up by 0.72 eV, which makes the least direct gap 3.56 eV, as in HSE06. That is also its band gap.", "The transition across r²SCAN's least direct gap, at Γ, is allowed: its Kane energy 2|p|²/m is 1.70 eV, as a mean over polarisations (2.6 across c and 0.00 along c). That is summed over the 2 transitions within about 0.03 eV of the lowest.", "Some polarisation reaches 1 per μm at 3.59 eV, and at 3.80 eV all of them do, a spread of 0.22 eV. By axis, it is first reached at 3.59 eV across c and 3.80 eV along c.", "Up to 11 eV, the mean ε₂, smoothed by 0.1 eV, has 6 peaks, of which the lowest in energy and the most prominent are 1.8 at 5.8 eV, 4.9 at 7.8 eV, 5.0 at 9.6 eV and 4.0 at 10.5 eV."]}, "run_times": {"this_property": ["HSE06 single point with band energies (7 atoms, 75 k-points, bands at 4 k-points): 10 s on 16 vCPUs (AMD EPYC).", "r²SCAN single point with independent-particle optics (7 atoms, 100 k-points, 50-point k-mesh for the optics, 64 bands, k·p interpolation between the k-points): 21 s on 4 vCPUs (AMD EPYC).", "r²SCAN single point with independent-particle optics (7 atoms, 100 k-points, 1 k-point for the optics, 15 empty bands): 7 s on 4 vCPUs (AMD EPYC).", "Together these used 4.5 vCPU-minutes."]}}